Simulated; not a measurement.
{"formula": "Sr2NdTaO6", "space_group": "P2_1/c", "property": "lattice thermal conductivity", "of": {"temperature_K": 300}, "method": {"name": "the phonons' Boltzmann equation with three-phonon, four-phonon and isotope scattering, and wave-like tunnelling between branches, on forces from r²SCAN", "program": "Our DFT code, phono3py 4.13 and FourPhonon 1.3, with our own scripts for the force constants", "known_error": "In our test of r²SCAN near 300 K on 7 crystals with such strongly damped phonons, it was typically a factor of 1.4 from the measured value, and mostly too low."}, "notes": ["The conductivity is a mean over directions, for the perfect lattice as it is at 0 K, whether or not that survives to this temperature.", "The force constants were fitted to the forces in 70 randomly displaced supercells, with Born charges found by perturbation theory in our DFT code with r²SCAN.", "The strongest bonds set the cubic forces' share, which says little of a loosely held atom.", "The carriers' medians are weighted by the heat that each mode carries, and that of the free path needn't be the product of the other two. These medians follow whichever modes still carry the heat, so more scattering can raise them.", "Branches are counted from the lowest at each wavevector.", "The phonons' mesh has 315 wavevectors, and a listed mode's share of the heat is that of all its equivalent wavevectors together. The modes nearest Γ also stand for the longer waves that the mesh misses, so their shares, and those of the lowest frequencies, depend on the mesh.", "Tunnelling between branches is in the conductivity, and is left out of the shares of the heat and of the medians.", "The 4f levels of Nd, which scatter phonons and hold heat in a real crystal, are left out.", "Wavevectors q are in the reciprocal axes of the conventional cell.", "Our tests of these vibrations against measurement had no crystal with a partly filled 4f shell in the core.", "The values leave out spin–orbit coupling.", "The remaining notes are on the crystal's structure and ground state.", "Nd is calculated as trivalent, with its 4f electrons held in the core, so their moment and levels are left out. Its PAW file is pslibrary's, regenerated with an added f projector that was set by agreement with VASP.", "The gap in r²SCAN is usually too narrow, but the 4f levels that are left out, above all Pr's and Tb's, can really lie inside a wide gap, and make the real one narrower still.", "The ground state's values with spin–orbit coupling are our DFT code's without it, plus the changes that VASP finds in r²SCAN, since our DFT code can't add it with our PAW files that hold 4f electrons in the core."], "caution": "Some of these results are doubtful; see the notes after them.", "values": {"conductivity_W_per_m_K": 2.3, "conductivity_by_axis_W_per_m_K": {"a": 2.3, "b": 2.3, "c": 2.2}, "principal_conductivities_W_per_m_K": [2.2, 2.3, 2.5], "isotopically_pure_conductivity_W_per_m_K": 2.3, "conductivity_in_100_nm_grains_W_per_m_K": 1.9, "conductivity_by_axis_within_one_100_nm_grain_W_per_m_K": {"a": 1.9, "b": 1.9, "c": 1.8}, "frequency_below_which_heat_is_carried_in_100_nm_grains_cm-1": {"50%": 66, "90%": 291}, "percent_of_heat_by_the_lowest_three_branches_in_100_nm_grains": 55, "lattice_thermal_diffusivity_mm2_per_s": 0.99, "isochoric_heat_capacity_MJ_per_m3_K": 2.32, "heat_carriers": {"median_free_path_nm": 16, "median_speed_km_per_s": 2.6, "median_lifetime_ps": 5.4, "percent_of_heat_capacity_that_carries_half_the_heat": 0.59}, "frequency_below_which_heat_is_carried_cm-1": {"50%": 59, "90%": 209}, "percent_of_heat_by_frequency_cm-1": {"0 to 50": 46, "50 to 100": 28, "100 to 150": 12, "150 to 200": 4, "200 to 250": 2, "250 to 300": 1, "300 to 350": 2, "350 to 400": 2, "over 400": 4}, "percent_of_heat_by_branch": {"1": 19, "2": 20, "3": 25, "4": 3, "5": 2, "6": 1, "7 to 60": 30}, "modes_that_carry_the_most_heat": [{"branch": 3, "at": "q = (0, 0, 1/5)", "equivalent_wavevectors": 2, "frequency_cm-1": 47, "speed_km_per_s": 5.8, "lifetime_ps": 13, "percent_of_heat": 3.8}, {"branch": 3, "at": "q = (1/9, 0, 0)", "equivalent_wavevectors": 2, "frequency_cm-1": 42, "speed_km_per_s": 5.2, "lifetime_ps": 15, "percent_of_heat": 3.7}, {"branch": 3, "at": "q = (1/9, 0, −1/5)", "equivalent_wavevectors": 2, "frequency_cm-1": 42, "speed_km_per_s": 5.5, "lifetime_ps": 13, "percent_of_heat": 3.4}, {"branch": 3, "at": "q = (0, 1/7, 0)", "equivalent_wavevectors": 2, "frequency_cm-1": 46, "speed_km_per_s": 5.5, "lifetime_ps": 11, "percent_of_heat": 3.3}, {"branch": 3, "at": "q = (0, 1/7, 1/5)", "equivalent_wavevectors": 4, "frequency_cm-1": 64, "speed_km_per_s": 5.3, "lifetime_ps": 7.0, "percent_of_heat": 3.1}, {"branch": 3, "at": "q = (1/9, 1/7, −1/5)", "equivalent_wavevectors": 4, "frequency_cm-1": 61, "speed_km_per_s": 5.2, "lifetime_ps": 6.9, "percent_of_heat": 2.9}, {"branch": 1, "at": "q = (0, 1/7, 0)", "equivalent_wavevectors": 2, "frequency_cm-1": 24, "speed_km_per_s": 2.9, "lifetime_ps": 27, "percent_of_heat": 2.4}, {"branch": 3, "at": "q = (1/9, 1/7, 0)", "equivalent_wavevectors": 4, "frequency_cm-1": 66, "speed_km_per_s": 5.3, "lifetime_ps": 5.0, "percent_of_heat": 2.2}], "heat_capacity_weighted_anharmonic_linewidth_percent_of_frequency": 4.0, "cubic_forces_at_classical_thermal_displacements_percent_of_harmonic": 16, "four_phonon_percent_of_heat_carrying_phonons_scattering": 15, "tunnelling_percent_of_conductivity": 23}, "structure": {"cell": {"a": 5.871, "b": 6.015, "c": 10.203, "beta": 124.82}, "sites": [["Sr", "4e", 0.2604, 0.0443, 0.7487], ["Nd", "2a", 0, 0, 0], ["Ta", "2d", 0.5, 0, 0.5], ["O", "4e", 0.1772, 0.0352, 0.2722], ["O", "4e", 0.2735, 0.6863, 0.0469], ["O", "4e", 0.3732, 0.2729, 0.555]], "relaxed_in": "r²SCAN", "starting_structure": "a measured one from the Crystallography Open Database"}, "ground_state": {"method": "r²SCAN", "program": "our DFT code", "energy_above_hull_meV_per_atom": 0, "magnetic_order_without_4f_moments": "none"}, "notes_on_the_results": {"notes": ["The direction of the lowest principal value lies 14° from c.", "The conductivity would be 15% higher without four-phonon scattering, and unchanged in the relaxation-time approximation.", "Our own correction for the longest sound waves, which phono3py's mesh samples poorly, gives 14% of the conductivity.", "The grains' walls are taken to scatter every phonon. The conductivity in grains includes 0.52 W/(m K) of tunnelling, which was calculated again with the walls' scattering added to the modes' widths. The values by axis within one grain include tunnelling.", "Tunnelling isn't calculated again for the mean values without four-phonon scattering and with one isotope of each element, but is held at 0.52 W/(m K).", "By the fitted force constants, the lowest optical mode at Γ is 77 cm⁻¹, with 34% of its kinetic energy on Ta, 25% on Nd, 23% on Sr and 18% on O; and the lowest mode of the waves that double the cell, at q = (0, 0, 1/2), is 51 cm⁻¹, moving the atoms mostly along a, with 32% of its kinetic energy on Nd, 31% on Sr, 21% on Ta and 16% on O. A mode can be low because its atoms are heavy, so these shares needn't show which atom is held most loosely.", "At 300 K its phonons are strongly damped. Heat then also shifts their frequencies, which is left out, and can change the value by a third or more.", "A separate calculation of its harmonic spectrum, by frozen waves, found no imaginary mode at its own wavevectors."]}, "run_times": {"this_property": ["Drawing of randomly displaced supercells: 2 s on 4 vCPUs (AMD EPYC).", "Our DFT code, r²SCAN single point, 58 runs: from 9 s (100 atoms, 2 k-points) to 27 s (100 atoms, 6 k-points) on 16 vCPUs (AMD EPYC), summing to 14 min.", "Our DFT code, r²SCAN single point, 16 runs: from 16 s to 25 s (both of those: 60 atoms, 4 k-points) on 4 vCPUs (AMD EPYC), summing to 5.4 min.", "Our DFT code, r²SCAN DFPT permittivity and Born charges with their ground state (20 atoms, 36 k-points, 144-point k-mesh for the field's response in a reduced basis): 2.5 min on 16 vCPUs (AMD EPYC).", "phono3py and FourPhonon, phonon Boltzmann transport with three-phonon scattering and randomly sampled four-phonon processes, after a fit of force constants to given forces (20 atoms, 315 three-phonon q-points): 5.2 min on 16 vCPUs (Intel Xeon).", "Together these used 6.2 vCPU-hours."]}}